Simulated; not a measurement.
{"formula": "Y6Fe2Pd", "space_group": "Immm", "property": "orbital make-up of the electronic states", "method": {"name": "r²SCAN, with Löwdin's projections of the states", "program": "our DFT code", "known_error": "In our tests on 61 crystals, our DFT code and VASP agreed within 0.05 eV on a centre and 1 point on a share nine times in ten, but another choice of orbitals often changes a share by 10 to 60% of itself, and typically moves a centre by 0.1 eV, or by 0.3 for an early metal's d and 0.7 for a metal's p."}, "notes": ["Our DFT code projects the states on free atoms' orbitals, made orthogonal by Löwdin's method, and our own script averages over energy, so counts and shares are approximate.", "A shell's centre is the mean energy of the middle 80% of its filled states, over all its element's atoms, and its marks are the means around their 10% and 90% points. Its count includes its share of the bonds, so a formally empty shell has one too.", "Energies are from the Fermi level, and states are counted down to −12 eV, or −17 for Y 4d. A shell may have gaps between its marks, so its centre is a mean and needn't be a level. Weight in a distant band can pull a mark far out, and the centre too.", "Densities of states are of both spins, and are converged to about 5%, except beside narrow peaks and in dips. Those at the Fermi level are averaged over about 0.1 eV, so beside a steep edge they take in its tail.", "The rest of the states lies in shells that aren't named, such as most elements' outer s, or in no orbital, as between the atoms. Most metals' empty p shells aren't projected on, so their neighbours' counts and shares take in part of that weight.", "The d shell of Y is wide enough to take in part of the neighbours' states, so its weight in the filled states and at the Fermi level can be too high.", "The remaining notes are on the crystal's structure and ground state.", "r²SCAN puts the magnetic metals Cr, Fe and Co too low in energy beside many of their compounds, so one that has been made can seem unstable, most of all where that element is among its competing phases.", "r²SCAN can give a metal moments that are too large, or that the real one lacks, and can choose the wrong order."], "structure": {"cell": {"a": 9.402, "b": 9.768, "c": 9.796}, "sites": [["Y", "8l", 0, 0.1972, 0.1824], ["Y", "8m", 0.3086, 0, 0.2534], ["Y", "8n", 0.32, 0.2622, 0], ["Fe", "4e", 0.1257, 0, 0], ["Fe", "4i", 0, 0, 0.3905], ["Pd", "2b", 0, 0.5, 0.5], ["Pd", "2d", 0.5, 0, 0.5]], "relaxed_in": "r²SCAN", "starting_structure": "a calculated one from the Alexandria database"}, "values": {"filled_shells": {"Y 4d": {"electrons_per_atom": 2.1, "centre_eV": -1.41, "lower_mark_eV": -3.2, "upper_mark_eV": -0.3}, "Fe 3d": {"electrons_per_atom": 6.8, "centre_eV": -2.22, "lower_mark_eV": -3.5, "upper_mark_eV": -0.7}, "Pd 4d": {"electrons_per_atom": 9.3, "centre_eV": -3.2, "lower_mark_eV": -3.5, "upper_mark_eV": -2.6}}, "states_at_the_fermi_level_per_eV_per_atom": 0.81, "mean_states_per_eV_per_atom_in_ranges_from_the_fermi_level": {"−1.5 to 0 eV": 0.97, "−0.3 to 0 eV": 0.9, "0 to 0.3 eV": 0.86, "0 to 1.5 eV": 1.11}, "shares_at_the_fermi_level_percent": {"Y 4d": 66, "Fe 3d": 15, "Pd 4d": 2, "the rest": 16}, "states_at_the_fermi_level_per_eV_per_atom_of_its_element": {"Y 4d": 0.81, "Fe 3d": 0.55, "Pd 4d": 0.15}}, "ground_state": {"method": "r²SCAN", "program": "our DFT code", "energy_above_hull_meV_per_atom": 94, "magnetic_order": "antiferromagnetic"}, "notes_on_the_results": {"notes": ["Within 1.5 eV of the Fermi level the density of states, per eV and atom and averaged over about 0.1 eV, is highest (1.70) at the upper end of that range. Within 1.5 eV of the Fermi level it is lowest (0.74) at −1.10 eV."]}, "run_times": {"this_property": ["Our DFT code, r²SCAN single point with density of states (36 atoms, 4×4×4 k-mesh, 7×7×7 k-mesh for the density of states, spin-polarised): 11 min on 16 vCPUs (Intel Xeon)."]}}